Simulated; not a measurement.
{"material": "amorphous SiO₂/largely crystalline HfO₂ with an oxide layer of 50% Mo and 50% Y", "family": "dipole layers between amorphous silica and largely crystalline hafnia", "design": {"dopant": "Y", "codopant": "Mo", "share": 50}, "added_cations_1e14_per_cm2": {"Mo": 3.63, "Y": 3.63}, "method": "Learned potentials made this structure. NEP89 quenched the two films, and PET-MAD relaxed them, and then, with every mass set to 25 u, melted the middle of the stack at 5000 K, held it at 3200 K for 4.5 ps, cooled it to 1400 K in 9 ps and then to 100 K, and relaxed it. r²SCAN at 500 eV (PAW, Γ point, dipole correction) then relaxed it for up to 12 steps, towards 0.12 eV/Å. Atoms tagged 0 stayed where the potentials put them, and those tagged 2 moved as one body. The undoped stacks' and crystalline oxides' values were calculated beforehand in the DFT code, with the same PAW files. A threshold shift is the vacuum step of a blank, which is the same stack with a layer of HfO₂, less this stack's.", "check_against_measurements": "This method missed its check: for six elements, differences between mean shifts were 0.32 V off, where 0.25 was allowed and predicting no change gives 0.44. That supports a large change's direction, and not its size. The other quantities are unchecked. No measured shift was compared for Mo. Measured with Y alone, in other stacks: −0.14 V for 0.1 nm of its oxide, and −0.22 V for 0.7 nm (Zheng et al., IEEE Transactions on Electron Devices, 2022).", "limits": "There is no silicon channel, gate metal or fixed charge, and the layer was put at the interface by hand. The potentials have no explicit long-range electrostatics. PET-MAD's energies favour large dipoles more than r²SCAN's do, so it probably exaggerates differences between layers. The slab's free faces can set its gap. The melt's height is fixed by an assumed volume for each oxide, which the added thickness mostly repeats.", "note": "This is one small glass. Its step scatters from glass to glass by 0.6 to 1.2 V, depending on the layer, so only the mean of many is a prediction. A state's shares are as the DFT code divides it among the atoms, and another division would give other shares.", "zero_of_the_shifts": "The blank only adds HfO₂ to HfO₂, which should shift nothing, yet its vacuum step lies 0.26 ± 0.05 V from that of the stack with no layer, for an unknown cause. So the zero of these shifts is unsure by about that much, and those from the blank were mostly more negative than the measured ones. This layer's mean shift is negative from the blank and positive from the stack with no layer, so the calculation doesn't show which way it moves a threshold.", "threshold_shift_of_all_cells_V": {"mean": -0.226, "standard_error": 0.074, "cells": 128, "mean_from_the_stack_with_no_layer": 0.039}, "r2SCAN": {"vacuum_step_hafnia_less_silica_eV": -1.003, "slab_gap_eV": 3.048, "highest_filled_state_shares": {"O": 0.94, "Si": 0.0, "Hf": 0.01, "Y": 0.04, "Mo": 0.01}, "lowest_empty_state_shares": {"O": 0.39, "Si": 0.01, "Hf": 0.02, "Y": 0.02, "Mo": 0.56}, "threshold_shift_V": -0.541, "largest_force_left_eV_per_angstrom": 0.109, "dopants": {"Mo": {"effective_coordination_number": 4.07, "oxygen_bond_angstrom": 1.783, "share_of_its_oxygens_on_Si": 0.17, "share_of_its_oxygens_on_Hf": 0.44}, "Y": {"effective_coordination_number": 4.85, "oxygen_bond_angstrom": 2.223, "share_of_its_oxygens_on_Si": 0.12, "share_of_its_oxygens_on_Hf": 0.53}}, "Si_O_Si_bridges": 45, "oxygens_on_one_Si": 6, "O_O_bonds": 0}, "structure_from_the_learned_potentials": {"cell_angstrom": [10.5, 10.5, 30.0], "elements": "O Si Si Si O O O Si O O O O O O O Si O O Si Si O O Si O O Si O O Si O Si O Si O Si O O O Si O O O O O Si Si O O O Si O O O O Si O O Si O O O O O Si O Si O Si Si Si O O O O O Hf O Hf O O Hf Hf Hf Hf Hf O O O Hf O O O O Hf O Hf O O O O O O O O O O O O O Hf O Hf Hf O Hf Hf O O O O Hf Hf O O O Hf O O Hf O Hf Hf Hf O O O Hf O O O O Hf O O Y O O O O O O Y Mo O Mo O O O Y Mo O O Y O O O O O O Mo", "tags": "11101010011010101100010010001110100001111110111101101010100001010011101011112111111121212122222122121222122212212221111121112221112222112212212111111111111111111111111111", "positions_angstrom": [[0.272, 7.218, 12.941], [6.106, 9.661, 10.27], [1.558, 6.81, 12.042], [6.634, 8.382, 7.456], [2.034, 1.64, 13.163], [3.826, 2.789, 8.771], [7.332, 9.726, 11.306], [9.465, 2.589, 8.224], [0.504, 2.255, 7.76], [8.095, 6.658, 13.166], [1.227, 7.169, 10.482], [0.215, 10.23, 7.718], [4.897, 8.586, 10.571], [9.564, 5.928, 6.037], [5.433, 0.649, 10.406], [0.152, 10.073, 6.082], [0.238, 2.976, 11.694], [6.145, 3.121, 10.895], [8.408, 1.641, 5.787], [4.251, 2.934, 7.231], [5.741, 6.997, 7.458], [3.876, 9.792, 12.589], [5.97, 5.375, 7.379], [7.142, 5.053, 6.315], [6.346, 5.609, 11.627], [5.689, 0.572, 6.049], [8.088, 7.968, 6.913], [10.138, 7.206, 8.347], [10.336, 1.621, 10.822], [1.489, 5.139, 12.202], [5.88, 4.652, 10.392], [8.391, 1.663, 7.422], [3.347, 3.582, 10.058], [6.766, 9.087, 8.898], [2.854, 0.858, 6.095], [1.548, 0.157, 5.423], [4.211, 0.313, 5.379], [1.086, 0.983, 9.964], [10.222, 6.849, 9.914], [5.88, 5.952, 14.473], [4.26, 4.903, 10.278], [8.924, 9.088, 13.189], [1.808, 3.997, 9.853], [4.683, 4.481, 6.932], [9.241, 7.644, 12.562], [4.324, 8.329, 12.068], [5.623, 7.828, 12.873], [9.277, 2.266, 9.779], [3.076, 2.492, 6.17], [5.326, 6.845, 15.814], [10.054, 5.242, 10.285], [6.43, 4.784, 8.815], [9.179, 7.606, 10.904], [9.149, 4.119, 7.827], [6.486, 6.463, 13.033], [2.651, 0.53, 7.705], [3.053, 7.332, 12.303], [9.586, 7.378, 6.814], [9.504, 0.503, 5.389], [8.792, 3.213, 5.388], [6.974, 1.133, 5.198], [3.633, 2.514, 11.231], [6.045, 9.573, 6.543], [5.151, 1.913, 11.396], [5.433, 1.809, 7.086], [8.686, 4.574, 6.334], [9.661, 0.518, 11.716], [8.324, 10.382, 12.417], [0.715, 4.36, 10.969], [1.196, 0.878, 8.339], [7.611, 0.972, 13.296], [10.424, 8.464, 5.916], [8.353, 2.54, 21.08], [4.936, 7.861, 21.091], [6.553, 2.672, 19.023], [6.608, 9.095, 20.631], [10.206, 1.254, 22.986], [1.316, 1.32, 19.665], [10.299, 2.822, 19.472], [8.466, 8.314, 21.081], [8.407, 4.14, 16.031], [9.989, 4.306, 20.68], [10.302, 9.109, 20.656], [4.984, 1.204, 19.266], [6.706, 5.033, 24.375], [1.79, 2.522, 21.148], [4.957, 8.985, 24.739], [4.914, 2.554, 21.142], [4.957, 7.617, 23.269], [3.898, 7.609, 15.918], [3.201, 3.783, 22.789], [6.705, 6.501, 22.98], [10.209, 3.783, 22.792], [10.205, 5.032, 24.378], [3.203, 1.254, 22.984], [8.51, 1.753, 19.035], [4.952, 3.736, 24.74], [1.458, 8.982, 24.741], [6.404, 8.022, 16.117], [10.204, 6.502, 22.985], [1.468, 10.304, 21.045], [1.457, 3.735, 24.752], [1.454, 0.925, 24.801], [8.455, 0.928, 24.8], [0.851, 9.683, 16.541], [8.452, 6.18, 24.798], [6.712, 3.781, 22.792], [4.956, 0.926, 24.793], [3.51, 2.672, 18.923], [4.956, 2.367, 23.268], [6.713, 9.03, 22.786], [6.957, 9.512, 17.293], [1.455, 7.617, 23.266], [1.454, 6.178, 24.799], [8.456, 7.619, 23.267], [1.582, 6.517, 19.525], [5.258, 5.659, 16.978], [8.746, 8.376, 17.286], [9.953, 0.316, 19.654], [1.471, 5.081, 20.925], [10.205, 10.279, 24.372], [3.202, 9.252, 20.66], [1.515, 7.794, 21.149], [8.179, 5.12, 20.568], [3.207, 6.503, 22.984], [6.708, 10.282, 24.371], [10.208, 9.031, 22.785], [7.134, 0.159, 19.374], [6.672, 3.841, 20.717], [10.33, 5.604, 19.014], [1.455, 2.37, 23.275], [8.457, 2.371, 23.273], [3.204, 10.278, 24.371], [8.46, 3.737, 24.75], [3.117, 7.965, 19.007], [8.284, 5.764, 17.204], [3.204, 5.031, 24.376], [6.709, 1.253, 22.981], [8.825, 2.812, 17.336], [4.957, 6.179, 24.802], [8.459, 8.985, 24.742], [3.281, 3.921, 20.581], [3.205, 9.03, 22.784], [4.927, 10.376, 20.772], [3.178, 9.34, 17.053], [3.038, 5.26, 18.846], [9.864, 4.437, 14.917], [7.274, 3.16, 14.682], [6.469, 8.172, 18.866], [5.113, 10.389, 17.697], [10.452, 1.458, 15.015], [1.03, 3.424, 14.149], [10.43, 0.669, 16.571], [3.254, 0.245, 15.359], [9.642, 6.911, 17.644], [8.744, 0.339, 17.255], [2.408, 3.994, 15.522], [0.39, 6.763, 16.519], [3.785, 3.925, 16.973], [2.621, 0.094, 13.713], [5.064, 5.05, 20.503], [6.652, 0.329, 15.593], [4.94, 6.622, 19.03], [0.184, 8.036, 18.998], [2.967, 0.151, 19.084], [1.316, 9.534, 13.75], [5.165, 1.648, 13.011], [1.036, 1.617, 17.577], [5.02, 2.418, 15.696], [6.225, 1.714, 14.594]]}, "structure_after_r2SCAN": {"cell_angstrom": [10.5, 10.5, 30.0], "elements": "O Si Si Si O O O Si O O O O O O O Si O O Si Si O O Si O O Si O O Si O Si O Si O Si O O O Si O O O O O Si Si O O O Si O O O O Si O O Si O O O O O Si O Si O Si Si Si O O O O O Hf O Hf O O Hf Hf Hf Hf Hf O O O Hf O O O O Hf O Hf O O O O O O O O O O O O O Hf O Hf Hf O Hf Hf O O O O Hf Hf O O O Hf O O Hf O Hf Hf Hf O O O Hf O O O O Hf O O Y O O O O O O Y Mo O Mo O O O Y Mo O O Y O O O O O O Mo", "tags": "11101010011010101100010010001110100001111110111101101010100001010011101011112111111121212122222122121222122212212221111121112221112222112212212111111111111111111111111111", "positions_angstrom": [[0.384, 7.155, 12.929], [6.151, 9.603, 10.299], [1.662, 6.746, 12.027], [6.634, 8.382, 7.456], [2.286, 1.549, 13.118], [3.826, 2.789, 8.771], [7.38, 9.628, 11.332], [9.465, 2.589, 8.224], [0.504, 2.255, 7.76], [8.252, 6.568, 13.127], [1.323, 7.103, 10.463], [0.215, 10.23, 7.718], [4.978, 8.489, 10.593], [9.564, 5.928, 6.037], [5.484, 0.584, 10.431], [0.152, 10.073, 6.082], [0.279, 2.918, 11.719], [6.223, 3.057, 10.857], [8.408, 1.641, 5.787], [4.251, 2.934, 7.231], [5.741, 6.997, 7.458], [4.108, 9.67, 12.668], [5.97, 5.375, 7.379], [7.142, 5.053, 6.315], [6.52, 5.536, 11.553], [5.689, 0.572, 6.049], [8.088, 7.968, 6.913], [10.138, 7.206, 8.347], [10.376, 1.591, 10.81], [1.576, 5.078, 12.207], [5.941, 4.589, 10.381], [8.391, 1.663, 7.422], [3.401, 3.536, 10.099], [6.766, 9.087, 8.898], [2.854, 0.858, 6.095], [1.548, 0.157, 5.423], [4.211, 0.313, 5.379], [1.135, 0.983, 9.954], [10.303, 6.816, 9.906], [6.075, 5.685, 14.358], [4.32, 4.849, 10.341], [9.026, 9.029, 13.194], [1.858, 3.933, 9.901], [4.683, 4.481, 6.932], [9.362, 7.594, 12.554], [4.461, 8.2, 12.099], [5.755, 7.665, 12.88], [9.312, 2.261, 9.782], [3.076, 2.492, 6.17], [5.68, 6.524, 15.758], [10.123, 5.212, 10.299], [6.43, 4.784, 8.815], [9.294, 7.607, 10.899], [9.149, 4.119, 7.827], [6.658, 6.322, 12.979], [2.651, 0.53, 7.705], [3.162, 7.239, 12.305], [9.586, 7.378, 6.814], [9.504, 0.503, 5.389], [8.792, 3.213, 5.388], [6.974, 1.133, 5.198], [3.732, 2.458, 11.244], [6.045, 9.573, 6.543], [5.247, 1.86, 11.415], [5.433, 1.809, 7.086], [8.686, 4.574, 6.334], [9.741, 0.4, 11.614], [8.433, 10.294, 12.374], [0.758, 4.307, 11.002], [1.196, 0.878, 8.339], [7.789, 0.953, 13.219], [10.424, 8.464, 5.916], [8.826, 2.11, 21.001], [5.433, 7.461, 21.013], [7.04, 2.3, 18.932], [7.088, 8.704, 20.543], [10.71, 0.835, 22.906], [1.772, 0.914, 19.611], [10.78, 2.415, 19.42], [8.955, 7.91, 20.978], [8.71, 3.803, 16.137], [10.516, 3.908, 20.614], [10.786, 8.702, 20.58], [5.462, 0.827, 19.192], [7.21, 4.614, 24.295], [2.28, 2.124, 21.073], [5.462, 8.566, 24.659], [5.416, 2.148, 21.061], [5.462, 7.198, 23.189], [4.282, 7.32, 15.931], [3.706, 3.364, 22.709], [7.21, 6.082, 22.9], [10.714, 3.363, 22.712], [10.71, 4.612, 24.298], [3.708, 0.834, 22.904], [8.975, 1.354, 18.973], [5.457, 3.317, 24.659], [1.963, 8.563, 24.661], [6.828, 7.648, 16.012], [10.709, 6.082, 22.904], [1.939, 9.901, 20.978], [1.962, 3.316, 24.671], [1.959, 0.505, 24.721], [8.96, 0.509, 24.72], [1.168, 9.281, 16.387], [8.956, 5.761, 24.718], [7.217, 3.361, 22.712], [5.461, 0.507, 24.713], [3.982, 2.291, 18.858], [5.461, 1.948, 23.188], [7.218, 8.611, 22.706], [7.368, 9.155, 17.18], [1.96, 7.197, 23.186], [1.959, 5.759, 24.718], [8.961, 7.2, 23.187], [2.075, 6.121, 19.468], [5.654, 5.298, 16.878], [9.142, 8.012, 17.293], [10.404, -0.107, 19.577], [1.984, 4.691, 20.873], [10.71, 9.86, 24.292], [3.692, 8.858, 20.595], [1.998, 7.395, 21.076], [8.7, 4.708, 20.526], [3.712, 6.083, 22.904], [7.212, 9.863, 24.291], [10.712, 8.612, 22.705], [7.585, -0.218, 19.295], [7.179, 3.449, 20.645], [10.835, 5.225, 18.962], [1.959, 1.95, 23.195], [8.962, 1.952, 23.193], [3.709, 9.859, 24.29], [8.965, 3.317, 24.67], [3.595, 7.587, 18.942], [8.673, 5.394, 17.358], [3.709, 4.612, 24.296], [7.214, 0.834, 22.901], [9.338, 2.42, 17.286], [5.462, 5.76, 24.721], [8.964, 8.566, 24.662], [3.786, 3.519, 20.516], [3.709, 8.611, 22.704], [5.41, 9.977, 20.685], [3.545, 9.035, 17.024], [3.525, 4.876, 18.797], [10.012, 4.142, 14.859], [7.385, 2.94, 14.9], [6.879, 7.828, 18.767], [5.54, 10.015, 17.613], [10.877, 1.168, 14.973], [1.279, 3.272, 14.158], [10.835, 0.308, 16.49], [3.364, -0.031, 15.351], [10.066, 6.561, 17.622], [9.134, -0.022, 17.138], [2.634, 3.804, 15.564], [0.664, 6.366, 16.363], [4.096, 3.598, 16.917], [2.772, -0.031, 13.682], [5.57, 4.648, 20.414], [6.957, 0.033, 15.487], [5.417, 6.238, 18.953], [0.704, 7.657, 18.894], [3.438, -0.231, 19.038], [1.464, 9.42, 13.53], [5.334, 1.582, 13.017], [1.498, 1.157, 17.529], [5.152, 1.978, 15.726], [6.432, 1.463, 14.605]]}, "run_times": ["melt and quench of 2 cells with the learned potential PET-MAD, 64 runs (170 atoms): 2,051 to 5,493 s each on 4 vCPUs (AMD EPYC, Intel Xeon).", "r²SCAN relaxation, 128 runs (170 atoms): 131 to 1,350 s each on 16 vCPUs (AMD EPYC, Intel Xeon).", "HSE06 single point, 4 runs (170 atoms): 487 to 845 s each on 16 vCPUs (AMD EPYC, Intel Xeon)."]}